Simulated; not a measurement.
{"formula": "Pd2PtZn5", "space_group": "I4/mmm", "property": "electric field gradients and quadrupole couplings", "method": {"name": "r²SCAN", "program": "our DFT code", "known_error": "These runs use's own PAW data, which differ from the ground state's."}, "notes": ["The gradients are for atoms at rest. Vzz is the tensor's principal value of largest size. A coupling is the size of eQVzz/h, for the isotope's tabulated quadrupole moment Q (Stone, IAEA, INDC(NDS)-0833, 2021). A site's number counts its element's sites in the structure's order.", "Spin–orbit coupling is left out, which can move the gradients at and beside Pt. In our tests it moved some heavy elements' by next to nothing, and Bi's in Bi₂Se₃ by over half.", "We haven't compared a gradient at Pt with measurement, so the known error doesn't cover it."], "caution": "Some of these results are doubtful; see the notes after them.", "values": {"sites": {"Pd": {"Vzz_1e21_V_per_m2": 7.52, "asymmetry": 0.0, "isotope": "105Pd", "quadrupole_coupling_size_MHz": 120, "highest_NQR_line_MHz": 36.0}, "Pt": {"Vzz_1e21_V_per_m2": -6.02, "asymmetry": 0.0, "Vzz_axis": "along c"}, "Zn1": {"Vzz_1e21_V_per_m2": 4.94, "asymmetry": 0.0, "isotope": "67Zn", "quadrupole_coupling_size_MHz": 14.6, "highest_NQR_line_MHz": 4.37}, "Zn2": {"Vzz_1e21_V_per_m2": 2.88, "asymmetry": 0.33, "isotope": "67Zn", "quadrupole_coupling_size_MHz": 8.49, "highest_NQR_line_MHz": 2.5}}}, "structure": {"cell": {"a": 3.957, "c": 14.351}, "sites": [["Pd", "4e", 0, 0, 0.2486], ["Pt", "2a", 0, 0, 0], ["Zn", "2b", 0, 0, 0.5], ["Zn", "8g", 0, 0.5, 0.1282]], "relaxed_in": "r²SCAN", "starting_structure": "a calculated one from the Alexandria database"}, "ground_state": {"method": "r²SCAN", "program": "our DFT code", "energy_above_hull_meV_per_atom": 42, "magnetic_order": "none"}, "notes_on_the_results": {"notes": ["By Löwdin's projections in our DFT code, Pt's d orbitals hold 9.37 electrons, and dxy + dx²−y² − (dxz + dyz)/2 − dz² is −0.02, with z along the axis of Vzz. These counts move charge from anions to cations, so they compare only between sites with like neighbours, and to about 0.03 electron. A positive imbalance makes Vzz more positive, but uneven p orbitals, which aren't counted, often outweigh it.", "The gradient at Pd and Pt is what is left of large parts that cancel. In our repeats of gradients over 0.3 × 10²¹ V/m² that passed our other checks, our DFT code's and VASP's sizes differed by over a quarter at 3 of 36 sites of Pd.", "At Pd, Zn1 and Zn2, a coarser mesh of k-points may change the gradient by up to a quarter, or by 0.04 × 10²¹ V/m² where it is small."]}, "run_times": {"this_property": ["Our DFT code, r²SCAN single point with electric field gradients (8 atoms, 3,888 k-points): 45 s on 4 vCPUs (Intel Xeon).", "Our DFT code, r²SCAN single point with electric field gradients on a coarser k-mesh as a check (8 atoms, 1,728 k-points): 24 s on 4 vCPUs (Intel Xeon).", "Our DFT code, r²SCAN single point (8 atoms, 800 k-points): 26 s on 4 vCPUs (AMD EPYC).", "Together these used 6.3 vCPU-minutes."]}}